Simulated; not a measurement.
{"formula": "HfGe2O6", "space_group": "C2/c", "property": "point defect", "of": {"defect": "Hf on Ge's site"}, "method": {"name": "r²SCAN supercell at one k-point, searched from several starting structures in PBEsol, corrected for its size, and set against HSE06's band edges", "program": "VASP 6.6.1, with our DFT code for the band edges and the permittivity, and pydefect 0.10.1 for the correction", "known_error": "This sort of defect wasn't checked systematically, but donors' levels deeper than 0.1 eV were 0.4 eV from measured ones on average, and anion vacancies' 0.6 eV; formation energies were 0.5 eV off for Schottky and Frenkel pairs, nearly all in halides, and a like calculation of neutral oxygen vacancies was 0.8 eV off."}, "notes": ["Charges from +2 to −2 were calculated, in a supercell of 72 atoms whose images lie 10.2 Å apart. There, at one mean-value k-point, away from Γ, VASP relaxed 19 defect structures with PBEsol, and then, with r²SCAN, the best at each charge that the defect held. A relaxation stops, often at its first step in the second functional, once it is predicted to gain under 4 meV more in the first or 8 meV in the second, and that gain is counted. One that runs out of steps may have up to 50 meV left. The size correction (after Kumagai and Oba) uses a static permittivity of 7.5 to 9.1 by axis.", "Each charge's spin was chosen at a k-point that splits degenerate levels, and in PBEsol unless another came close there, so a higher one may be the true one. An electron that might trap itself beside it wasn't sought. Only the nearest neighbours are listed, so longer bonds may be left out.", "The remaining notes are on the crystal's structure and ground state.", "The gap in r²SCAN is typically 20 to 30% too narrow, by our tests."], "caution": "Some of these results are doubtful; see the notes after them.", "structure": {"cell": {"a": 10.187, "b": 9.296, "c": 5.649, "beta": 109.46}, "sites": [["Hf", "4e", 0, 0.107, 0.25], ["Ge", "8f", 0.2012, 0.417, 0.2505], ["O", "8f", 0.1147, 0.0627, 0.6298], ["O", "8f", 0.134, 0.4913, 0.953], ["O", "8f", 0.1456, 0.2405, 0.2303]], "relaxed_in": "r²SCAN", "starting_structure": "a calculated one from the Alexandria database"}, "values": {"stable_charges": null, "transition_levels": null}, "ground_state": {"method": "r²SCAN", "program": "our DFT code", "energy_above_hull_meV_per_atom": 63, "magnetic_order": "none"}, "notes_on_the_results": {"notes": ["The band edges are HSE06's, by our DFT code, 6.0 eV apart. Aligned by the mean electrostatic potential, HSE06's valence-band top lies 0.82 eV below r²SCAN's, and its conduction-band bottom 0.38 eV above r²SCAN's, whose gap is 4.76 eV with the supercell's settings. These values leave out spin–orbit coupling, which hardly changes the ground state's gap. Unless it is said below, a deep level stays put while those edges move, so its depth changes by that edge's shift.", "The defect's levels aren't settled, since at a charge of +2 and −1 the whole cell rearranged. Started from the same rearrangement, the perfect supercell gains nothing that matters in PBEsol, so the rearrangement is the defect's own, and reaches too far for this cell.", "The study goes on without counting those runs of the defect, so none of the numbers below is settled. That leaves no calculated state at a charge of +2 and −1, though one there may be stable. It may lie far lower, so any formation energy below may be far too high, and any charge beyond those that were calculated is a guess. As the Fermi level rises through the gap, the defect's charge goes from +1 to 0, then −2. (+1/0) lies 1.05 eV above the valence-band top and 4.91 eV below the conduction-band bottom: its hole traps itself on a single O (one with 1 Ge and 1 Hf neighbours). That comes from the closed shell's own orbital, counted from the band edge, which avoids the self-interaction that spreads such a carrier. This level moves with that edge, so HSE06's shift is no part of its depth. This study doesn't try the perfect crystal, which may trap a hole as deeply by itself. (0/−2) isn't settled: at a charge of −1, a state that holds its hole may be missing. Whatever that state's energy, the charges 0 and −2 cross 5.27 eV above the valence-band top and 0.69 eV below the conduction-band bottom. The charge of 0 may not be stable at all, since the state at a charge of −1 may lie lower.", "At a charge of 0, it has 4 O at 1.92 to 2.00 Å, where Ge had 4 O at 1.73 to 1.78 Å. At a charge of −2, it has 5 O at 1.95 to 2.15 Å, where Ge had 4 O at 1.73 to 1.78 Å, and lies 0.3 Å off the site, and one O atom has moved 1.4 Å towards the defect's site. At a charge of +1 the defect has the trapped hole. 78% of its orbital is on one O. The O's bond to Ge, of 1.73 Å, lengthens by 0.16 Å, and its bond to Hf, of 1.92 Å, lengthens by 0.14 Å. A bond forms between one Ge and one O, which close from 3.06 to 2.13 Å.", "Formation energy, not settled: 0.91 eV with the Fermi level in mid-gap (−0.15 eV at the valence-band top and −0.47 eV at the conduction-band bottom), under the conditions of growth that favour the defect most, with chemical potentials, counted from the elements at 0 K, of −9.31 eV for Hf and −3.25 eV for Ge, in equilibrium with solid GeO₂ from the Materials Project and solid HfGeO₄ from the Materials Project. Where the energy is below zero, the defect would form until it had moved the Fermi level. These energies put the crystal 63 meV per atom above its competing phases of other formulas, so it is taken as level with them, which narrows the chemical potentials' range or fixes them.", "At a charge of +1 the defect can capture an electron from the conduction-band bottom, which frees 4.91 eV. Its luminescence isn't settled, since its levels aren't, so these numbers are only for information. The atoms then move, by 7.2 amu^½ Å in mass-weighted distance, and give 1.71 eV to phonons, so the emission peaks at 3.20 eV. Of that relaxation, 0.36 eV is the correction for the cell's size, mostly for the ions' polarisation beyond it. The motion and its forces are only those within the cell. By the forces that set off that motion, the phonons' mean energy is 51 meV, and so the Huang–Rhys factor is 34. That makes the band 0.70 eV wide at half its height in the cold, and 0.80 eV at 300 K. The two states' parabolas cross 1.5 eV up, which is the classical barrier to capture without light. Any error in HSE06's gap passes into these energies.", "At a charge of +2, −1 and −2 at least one starting structure didn't settle, or rearranged the whole cell, and is left out. Where Hf has a partly filled d or f shell, its levels are less sure, since r²SCAN misplaces such a shell.", "These further numbers aren't settled. A state at a charge of +2 isn't counted, since the whole cell rearranged. If it is counted, then by r²SCAN's own states, at +2, +1, 0 and −2, without the trapped one, (+2/0) lies 0.12 eV above the valence-band top. With a calculated band mass of 2.5 free-electron masses, a hydrogen-like model would bind the hole at a charge of −1 by roughly 2.1 eV, though it doesn't hold for so tight an orbit."]}, "run_times": {"this_property": ["Our DFT code, r²SCAN single point (18 atoms, 36 k-points): 16 s on 4 vCPUs (Intel Xeon Platinum 8259CL).", "Our DFT code, HSE06 single point (18 atoms, 24 k-points): 44 s on 16 vCPUs (AMD EPYC).", "Our DFT code, r²SCAN single point with band energies (18 atoms, 75 k-points, bands at 4 k-points): 16 s on 4 vCPUs (AMD EPYC).", "Our DFT code, r²SCAN DFPT Γ-point phonons, permittivity and Born charges with their ground state (18 atoms, 36 k-points, further k-points of its own for the field's response): 46 s on 16 vCPUs (AMD EPYC).", "pydefect, finite-size charge corrections, 28 runs: 2 to 5 s each on 4 vCPUs (AMD EPYC), summing to 82 s.", "Its runs, timed or not, include those on the perfect crystal, and any on an element, but not those behind its hull of competing phases."]}}